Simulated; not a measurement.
{"formula": "AgI4", "space_group": "P1", "property": "band gap", "method": {"name": "HSE06, without phonons or spin–orbit coupling, but for the values that name the coupling", "program": "dft", "known_error": "In our tests on 80 compounds of Cu or Ag, HSE06 missed the measured gap by 0.35 eV on average, and was usually too narrow."}, "notes": ["The change that spin–orbit coupling makes to the gap is from HSE06 made self-consistent with it.", "Coordinates of k are in the reciprocal axes of the conventional cell."], "caution": "The crystal's structure or ground state is in some doubt; see the notes after the results.", "values": {"band_gap_eV": 1.7, "gap_type": "indirect", "valence_top_at": "zone-boundary point k = (0, 0.5, 0)", "conduction_bottom_at": "zone-boundary point k = (0.5, 0.5, 1)", "least_direct_gap_eV": 1.97, "least_direct_gap_at": "zone-boundary point k = (0, 0, 0.5)", "band_gap_with_spin_orbit_eV": 1.49, "least_direct_gap_with_spin_orbit_eV": 1.76}, "structure": {"cell": {"a": 4.486, "b": 7.81, "c": 11.791, "alpha": 79.81, "beta": 71.98, "gamma": 85}, "sites": [["Ag", "1a", 0, 0, 0], ["Ag", "1a", 0.1752, 0.8215, 0.5138], ["I", "1a", 0.127, 0.6956, 0.8912], ["I", "1a", 0.5178, -0.1193, 0.6655], ["I", "1a", 0.2597, 0.4726, 0.4743], ["I", "1a", 0.8764, 0.3377, 0.7101], ["I", "1a", 0.495, 0.2117, 0.9671], ["I", "1a", 0.7302, 0.5283, 0.1366], ["I", "1a", 0.8772, 0.8184, 0.2445], ["I", "1a", 1.0293, 1.097, 0.35]], "relaxed_in": "r²SCAN+rVV10", "starting_structure": "a calculated one from the Alexandria database"}, "ground_state": {"method": "r²SCAN+rVV10", "program": "dft", "energy_above_hull_meV_per_atom": 16, "band_gap_eV": 1.1, "band_gap_with_spin_orbit_eV": 0.93, "magnetic_order": "none"}, "notes_on_the_results": {"notes": ["The remaining notes are on the crystal's structure and ground state.", "The crystal's relaxation moved far from the starting structure."]}, "run_times": {"this_property": ["HSE06 single point with band energies, 2 runs (10 atoms, 48 k-points): 24 s (bands at 5 k-points) and 30 s (bands at 1 k-point) on 32 vCPUs (AMD EPYC).", "HSE06 single point with band energies (10 atoms, 12 k-points, bands at 4 k-points): 24 s on 16 vCPUs (AMD EPYC).", "HSE06+SOC single point with band energies (10 atoms, 12 k-points, bands at 4 k-points): 2.3 min on 32 vCPUs (Intel Xeon).", "Together these used 1.8 vCPU-hours."]}}